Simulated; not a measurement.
{"formula": "SrCaCu(PO4)2", "space_group": "P-1", "property": "magnetic ground state among collinear orders", "method": {"name": "r²SCAN+U (U = 3 eV on Cu)", "program": "dft", "known_error": "It can choose the wrong order, or give one to a crystal that really has none, and on three antiferromagnets of divalent Cu in our tests, r²SCAN with a U made the strongest coupling 1.3 to 1.9 times the measured one. Its competing phases and elements may have used one too. Put on one zero, their energies agreed within 0.13 meV per atom in nine of ten, but about one magnetic run in fifty ended in another state."}, "notes": ["The moments are spins alone, and a site's is that within a sphere whose radius is about 0.4 of its atom's shortest bond.", "A label such as O1 counts that element's sites, in the structure's order.", "In our tests on ten oxides and oxychlorides of divalent Cu, the gap in r²SCAN with a U missed measured ones by 0.4 eV on average, and was from 1.0 too narrow to 0.4 too wide."], "caution": "Some of these results are doubtful; see the notes after them.", "structure": {"cell": {"a": 5.824, "b": 6.789, "c": 9.141, "alpha": 108.24, "beta": 103.16, "gamma": 98.28}, "sites": [["Sr", "2i", 0.2105, 0.1927, 0.4272], ["Ca", "2i", 0.519, 0.4204, 0.1678], ["Cu", "2i", 0.1482, 0.8435, 0.042], ["P", "2i", 0.1199, 0.5848, 0.2703], ["P", "2i", 0.3481, 0.0315, 0.7939], ["O", "2i", 0.0973, 0.4036, 0.1085], ["O", "2i", 0.0934, 0.457, 0.6636], ["O", "2i", 0.1515, 0.9314, 0.8567], ["O", "2i", 0.1353, 0.7968, 0.2408], ["O", "2i", 0.2358, 0.9957, 0.6185], ["O", "2i", 0.3613, 0.5799, 0.3819], ["O", "2i", 0.4364, 0.0835, 0.1865], ["O", "2i", 0.456, 0.2688, 0.8985]], "relaxed_in": "r²SCAN+U (U = 3 eV on Cu)", "starting_structure": "a calculated one from the Materials Project"}, "values": {"magnetic_order": "antiferromagnetic", "kind_of_order_is_decided_in_this_method": true, "net_moment_μB_per_formula_unit": 0.0, "site_moments_μB": {"Cu": [0.73, -0.73], "O1": [0.05, -0.05], "O3": [0.04, -0.04], "O4": [0.05, -0.05], "O7": [0.05, -0.05]}, "list_of_orders": [{"order": "spins opposed in none of the Cu–Cu pairs at 3.09 Å, all at 4.49 Å, none at 4.67 Å and all at 7.88 Å", "energy_meV_per_magnetic_atom": -0.7}, {"order": "spins opposed in none of the Cu–Cu pairs at 3.09 Å, all at 4.49 Å, none at 4.67 Å and none at 7.88 Å", "energy_meV_per_magnetic_atom": -0.7}, {"order": "spins opposed in all of the Cu–Cu pairs at 3.09 Å, all at 4.49 Å, none at 4.67 Å and all at 7.88 Å", "energy_meV_per_magnetic_atom": -0.7}, {"order": "spins opposed in all of the Cu–Cu pairs at 3.09 Å, all at 4.49 Å, none at 4.67 Å and none at 7.88 Å", "energy_meV_per_magnetic_atom": -0.7}, {"order": "the ground state's order (spins opposed in all of the Cu–Cu pairs at 3.09 Å, all at 4.49 Å, all at 4.67 Å and all at 7.88 Å)", "energy_meV_per_magnetic_atom": -0.6}, {"order": "parallel spins", "energy_meV_per_magnetic_atom": 0}]}, "ground_state": {"method": "r²SCAN+U", "program": "dft", "energy_above_hull_meV_per_atom": 21}, "notes_on_the_results": {"notes": ["By their coarse meshes of k-points, the list's energies can be several meV off.", "The lowest orders that were compared lie within 1 meV per magnetic atom of each other, so in this method the crystal would order only below about 10 K, if at all, unless other pairs of spins couple more strongly.", "Spins are opposed in all of the Cu–Cu pairs at 3.09 Å. The spins form alternating (0 1 −1) layers, 2.5 to 3.7 Å apart.", "This is the lowest state found from 17 collinear starts. The list's distances and energies, per Cu, are from rougher runs with fewer k-points, on the structure relaxed from parallel spins. With the full k-points, and relaxed only where that promised a gain, this state lies 0.6 meV per Cu below parallel spins. Relaxing this order promised next to no gain, so its structure is the one to which the parallel start relaxed. The order that is lowest in the list has no final run to set against this one, so the pattern of the opposed spins is in doubt. The list leaves out further states, from −0.6 up.", "The electrons with a U may settle in several states, and this is the lowest that a search found in this cell."]}}